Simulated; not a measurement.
{"formula": "Cs2SeS", "space_group": "P2_1/c", "property": "spin–orbit splittings at the band edges", "method": {"name": "r²SCAN with spin–orbit coupling", "program": "dft", "known_error": "In our tests on 11 semiconductors with no atom heavier than tellurium, r²SCAN's split-off energies were typically 5% under the measured ones (in Carrier and Wei, arXiv:cond-mat/0403409), while its gaps are usually too narrow, and its spin splittings have had only one test against measurement (Sakano et al., arXiv:1205.3005)."}, "notes": ["The bands, and so the gap, were made self-consistent with spin–orbit coupling, with no atom moved.", "The crystal has an inversion, which with time reversal keeps every level twofold, so no band's spins are split.", "Coordinates of k are in the reciprocal axes of the conventional cell.", "The remaining notes are on the crystal's structure and ground state.", "The gap in r²SCAN+rVV10 is typically 20 to 30% too narrow, by our tests."], "caution": "The crystal's structure or ground state is in some doubt; see the notes after the results.", "structure": {"cell": {"a": 8.595, "b": 5.982, "c": 12.328, "beta": 95.68}, "sites": [["Cs", "4e", -0.0009, 0.2188, 0.1195], ["Cs", "4e", 0.4324, 0.5326, 0.8483], ["Se", "4e", 0.3475, 0.549, 0.5541], ["S", "4e", 0.1929, 0.7117, 0.1404]], "relaxed_in": "r²SCAN+rVV10", "starting_structure": "a calculated one from the Alexandria database"}, "values": {"r²SCAN_gap_without_the_coupling_eV": 2.09, "r²SCAN_gap_with_the_coupling_eV": 2.08, "valence_top_at": "Γ", "conduction_bottom_at": "near k = (0.5, 0, −0.17)", "valence_spin_splitting_meV": 0, "valence_spin_splitting_coefficient_α_eV_Å": 0, "conduction_spin_splitting_meV": 0, "conduction_spin_splitting_coefficient_α_eV_Å": 0}, "ground_state": {"method": "r²SCAN+rVV10", "program": "dft", "energy_above_hull_meV_per_atom": 39, "magnetic_order": "none"}, "notes_on_the_results": {"notes": ["Without the coupling, neither edge is a threefold level that lies clear of the other bands, so no split-off energy is given.", "The remaining notes are on the crystal's structure and ground state.", "The crystal's relaxation moved far from the starting structure."]}, "run_times": {"this_property": ["r²SCAN single point, 2 runs (16 atoms): 14 s (18 k-points) and 26 s (60 k-points) on 4 vCPUs (Intel Xeon).", "r²SCAN single point with band energies, 2 runs (16 atoms, 18 k-points): 30 s (bands at 29 k-points) and 2.2 min (bands at 88 k-points) on 4 vCPUs (Intel Xeon Platinum 8375C).", "r²SCAN single point with band energies (16 atoms, 18 k-points, bands at 14 k-points): 8 s on 16 vCPUs (Intel Xeon).", "r²SCAN+SOC single point with band energies (16 atoms, 18 k-points, with a search for the band edges over many further k-points): 27 s on 16 vCPUs (Intel Xeon).", "Together these used 23 vCPU-minutes."]}}